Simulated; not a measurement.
{"formula": "TiCl2", "space_group": "P-3m1", "property": "dielectric response", "method": {"name": "r²SCAN+U+rVV10 (U = 1.4 eV on Ti) finite displacements for the vibrations and the Born charges, by forces and Berry phases, and HSE06 perturbation theory for the electronic permittivity, at 0 K, in its magnetic order and averaged over that order's domains", "program": "dft", "known_error": "In our tests of this method on magnetic insulators in which HSE06 gave a value, most of them with a U, the electronic permittivity was typically 5% from the measured one (12 crystals, whose mean errors reached 10%), and the static one typically 7% (15, many measured at room temperature, whose mean errors reached 21%), but no tested crystal was made of layers or chains."}, "notes": ["Perturbation theory here doesn't take r²SCAN with spin, so the electronic permittivity is HSE06's, on the same structure.", "The indices and the reflectance, at normal incidence, hold well below the gap and above the vibrations, and the polarisability is by Clausius and Mossotti's relation. A single permittivity is a mean over directions, and the single index and the reflectance follow from the mean electronic permittivity. The principal indices are listed lowest first, and the birefringence is their spread.", "Tensors have x along a and y in the plane of a and b, and a Born tensor is that of the atom at its site's listed position, with a row for each direction of the field.", "The listed frequencies are harmonic, at Γ and transverse, with each degenerate set given once. Stability away from Γ wasn't calculated.", "The remaining notes are on the crystal's structure and ground state.", "In our tests on five chlorides and bromides, the gap in r²SCAN with a U was up to 1.5 eV too narrow.", "r²SCAN+U+rVV10 can choose the wrong magnetic order, or give one to a crystal that really has none."], "caution": "The crystal's structure or ground state is in some doubt; see the notes after the results.", "structure": {"cell": {"a": 3.705, "c": 5.792}, "sites": [["Ti", "1a", 0, 0, 0], ["Cl", "2d", "1/3", "2/3", 0.2416]], "relaxed_in": "r²SCAN+U+rVV10 (U = 1.4 eV on Ti)", "starting_structure": "a calculated one from the Materials Project"}, "values": {"static_permittivity": 4.6, "electronic_permittivity": 3.44, "ionic_permittivity": 1.15, "refractive_index": 1.86, "principal_refractive_indices": [1.684, 1.935, 1.935], "birefringence": 0.251, "reflectance_below_the_gap": 0.09, "electronic_polarisability_Å3_per_formula_unit": 7.38, "static_permittivity_tensor": [[5.21, 0, 0], [0, 5.21, 0], [0, 0, 3.37]], "electronic_permittivity_tensor": [[3.74, 0, 0], [0, 3.74, 0], [0, 0, 2.84]], "born_charges_e": [{"site": "Ti", "mean": 1.83, "tensor": [[2.09, 0, 0], [0, 2.09, 0], [0, 0, 1.31]]}, {"site": "Cl", "mean": -0.91, "tensor": [[-1.04, 0, 0], [0, -1.04, 0], [0, 0, -0.66]]}], "infrared_active_frequencies_cm-1": [273, 283], "permittivity_that_each_adds": [0.97, 0.18], "other_optical_frequencies_cm-1": [190, 238], "highest_polar_longitudinal_frequency_cm-1": 322}, "ground_state": {"method": "r²SCAN+U+rVV10", "program": "dft", "energy_above_hull_meV_per_atom": 0, "magnetic_order": "antiferromagnetic", "kind_of_order_is_decided_in_this_method": false}, "notes_on_the_results": {"notes": ["Of the 1.15 that the ions add to the mean permittivity, 0.97 comes from the vibration at 273 cm⁻¹ (kinetic energy 60% Ti and 40% Cl) and 0.18 from that at 283 cm⁻¹ (60% Ti and 40% Cl). The polar vibrations' mean frequency, weighted by what each adds and taken over inverse squares, is 275 cm⁻¹.", "The lowest optical vibration's kinetic energy is 100% Cl, and the highest one's 60% Ti and 40% Cl.", "The structure's symmetry forbids piezoelectricity.", "For comparison, the crystal was relaxed again and calculated wholly in PBEsol, with a U of 4 eV on Ti, without dispersion forces. Its volume there is 11.2% larger. Its gap on the k-mesh is then 3.43 eV. That gives a mean electronic permittivity of 3.05 and a static one of 4.14, with the lowest vibration at 179 cm⁻¹. That relaxation, and any run in PBEsol with phonons or Berry phases, count in this record's times, but not in its values.", "The remaining notes are on the crystal's structure and ground state.", "The crystal's relaxation moved far from the starting structure.", "The lowest calculated mixture of competing phases rests on the fitted energy of Ti, with which that metal's compounds are usually off by 0.1 eV for each of its atoms, and seldom by over 0.3. Alloys and other metal-rich compounds of Ti are left out in r²SCAN+U+rVV10, and one of them might lower the mixture.", "The magnetic order is undecided, since the states that were compared may fill their orbitals differently.", "In its magnetic order, a distortion strains the crystal by up to 0.6%, which is averaged out in the structure that is given."]}, "run_times": {"this_property": ["r²SCAN+U+rVV10 finite-difference Γ-point phonons with their ground state (6 atoms, 120 k-points, spin-polarised): 68 s on 16 vCPUs (Intel Xeon).", "r²SCAN+U+rVV10 single point with Berry-phase polarisation, 4 runs (6 atoms, 200 k-points, spin-polarised): 21 to 35 s each on 4 vCPUs (Intel Xeon), summing to 2.0 min.", "r²SCAN+U+rVV10 single point with Berry-phase polarisation, 3 runs (6 atoms, 200 k-points, spin-polarised): 8 to 12 s each on 16 vCPUs (AMD EPYC), summing to 29 s.", "HSE06 single point (6 atoms, 32 k-points, spin-polarised): 40 s on 16 vCPUs (Intel Xeon).", "HSE06 DFPT permittivity and Born charges with their ground state (6 atoms, 32 k-points, further k-points of its own for the field's response, spin-polarised): 2.0 min on 16 vCPUs (Intel Xeon).", "PBEsol+U single point, 4 runs (6 atoms, spin-polarised): from 4 s (36 k-points, light settings) to 7 s (72 k-points) on 4 vCPUs (AMD EPYC), summing to 21 s.", "PBEsol+U search for the lowest filling of the orbitals, 2 runs (6 atoms, 18 k-points, spin-polarised, light settings): 4 to 8 s each on 4 vCPUs (AMD EPYC).", "PBEsol+U relaxation, 2 runs (6 atoms, spin-polarised): 7 s (60 k-points, 2 steps) and 15 s (72 k-points, 8 steps) on 4 vCPUs (AMD EPYC).", "PBEsol+U relaxation (6 atoms, 240 k-points, spin-polarised, 2 steps): 7 s on 16 vCPUs (AMD EPYC).", "PBEsol+U single point with band energies (6 atoms, 240 k-points, bands at 141 k-points, spin-polarised): 8 s on 16 vCPUs (AMD EPYC).", "PBEsol+U single point with band energies (6 atoms, 240 k-points, bands at 35 k-points, spin-polarised): 11 s on 4 vCPUs (AMD EPYC).", "PBEsol+U DFPT Γ-point phonons, permittivity and Born charges with their ground state (6 atoms, 60 k-points, 240-point k-mesh for the field's response in a reduced basis, 768-point k-mesh for the sum of the electric susceptibility, spin-polarised): 1.8 min on 16 vCPUs (Intel Xeon).", "Together these used 1.9 vCPU-hours."]}}